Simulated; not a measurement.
{"title": "CH₃Cl breaking its C–Cl bond, on bare anatase TiO₂(001)", "sort": "an etchant's dissociation", "process": "chemical etching, by neutral molecules or atoms in a vacuum, with no ions, light or solvent", "equation": "the surface + CH₃Cl(g) → CH₃ (on 1 O) + Cl (on 1 Ti), with the surface's Ti97–O107 parted", "notation": "A star marks an atom that is bound to the rest of the solid, a dot a dangling bond, and (g) one molecule or atom in the gas.", "surface": "bare anatase TiO₂(001).", "molecules": ["CH₃Cl, chloromethane"], "series": [{"series": "A molecule breaks one of its bonds on a bare surface (the surface: bare anatase TiO₂(001))", "what_changes": "the etchant", "here": "CH₃Cl"}, {"series": "A molecule breaks one of its bonds on a bare surface (the etchant: CH₃Cl)", "what_changes": "the surface and its site", "here": "bare anatase TiO₂(001)"}], "method": {"slab": "The slab was cut from the bulk crystal, with 4 trilayers, of which the lowest 2 are held. Its back is bare and relaxed. For this record DFT relaxed all but the 54 held atoms of the slab's 108 (Ti₃₆O₇₂), in a periodic cell of 11.33 by 11.33 Å at 90° (1.28 nm²) that is 25 Å high.", "dft": "Plane-wave PAW DFT, with a cutoff of 540 eV (around which the plane waves fade out), a 2×2 mesh of k-points shifted from Γ by 0.5 and 0.5 of a step, Gaussian smearing of 0.01 eV and a dipole correction. Each gas is one molecule in a box, at the same cutoff. Structures were converged on r²SCAN+rVV10's own forces, to 0.03 eV/Å unless a doubt says otherwise, by our optimiser, in which a learned potential only chooses the next point. Each energy is then a single point with a search for lower electronic states, magnetic ones included. The values in HSE06-D3(BJ), rev-vdW-DF2, RPBE and ωB97M-V are such single points on r²SCAN+rVV10's structures, and not those methods' own minima or saddles. RPBE has no dispersion term, so can put a state that dispersion binds, as it does a large adsorbed molecule, far too high.", "search": "Paths were searched with the potential PET-MAD (PET-MAD-S 1.6, learned from r²SCAN without spin), with D3(BJ) added. From 2 choices of reacting atoms it relaxed 116 poses with the bonds half made, tried to climb from 15 of them to saddles, and drove the bonds from 10 other starts, and found 14 paths, repeats included. 3 of the lowest paths were then tried in DFT. The record gives one that runs downhill from the gas if there is one, and otherwise the lowest, preferring those without side reactions. Each saddle has a negative curvature in DFT, and was followed down on both sides. A lower path, or another reaction altogether, may exist. Any barrier between the gas and the path's start wasn't searched for in DFT. Beside those counts, a second search from 28 new starts, with another learned potential, offered DFT no further path. The lowest product was sought from poses of the whole gas, and then by 649 relaxations in another learned potential, with the fragments set down at random sites or as in like cases' products. DFT relaxed 4 of the forms that those searches gave. The times that are listed leave out those searches' runs on the potentials.", "zero_point_terms": "They are harmonic, from the vibrations of 13 atoms at and around the reacting bonds, with all the others held.", "warnings": "The optimiser's points go through the program's interface for dynamics, which can warn of a trajectory's energy whenever the search jumps to an unrelated structure. A real change of electronic state at a given structure shows against its single point, and is then listed as a doubt."}, "known_errors": ["This sort of step hasn't been checked against measurements. Where 17 saddles from the same search were set against experiments, mostly for small molecules on silicon and metals, r²SCAN+rVV10's energy from the gas was off by 0.38 eV on average (70% of their mean size), and too low in 16.", "In a random 44 steps with a whole barrier, a harder search from another seed moved that by a mean 0.04 eV (3%), and lowered no highest saddle by over 0.05 eV, but in two it found only a barrier 0.3 or 0.5 eV (5 or 48%) higher. Of eight with a partial or stray path, it lowered one by 1.05 eV (75% of those barriers' mean). Of 11 with no barrier, it gave a saddle in one. ", "Energies are electronic ones, extrapolated to no smearing, with no zero-point, thermal or entropy terms and no spin–orbit coupling. They hold for this slab and coverage, and the slab's size wasn't varied for this case.", "The usual search tries only some starts, at nearby pairs of sites, so for a dissociation it can miss a much easier route, such as an attack from another side or by a farther atom."], "doubts": ["This slab is the plain cut, which leaves out any reconstruction of the real clean face. An adsorbate can open its strained Ti–O–Ti bridges."], "reacting_bonds": {"mechanism_searched": "One C–Cl bond parts. The halves were drawn towards open atoms of the surface, but are free to end anywhere, or to part further.", "site_and_mechanism": "with Cl drawn to Ti and C to O", "bonds_to_break": ["Cl113–C109"], "pairs_that_the_search_drew_together": ["Ti91–Cl113", "O101–C109"]}, "outcome": "One saddle was found on the path. The lowest product found with no other bond of the gas parted is another form of CH₃ (on 1 O) + Cl (on 1 Ti).", "values": [{"quantity": "barrier", "definition": "The energy of the saddle less that of the path's start.", "eV": {"r²SCAN+rVV10": 0.84, "HSE06-D3(BJ)": 0.87, "rev-vdW-DF2": 0.84, "RPBE": 0.93, "ωB97M-V": 0.99}, "agreement": "The slab's 4 methods with dispersion span 0.15 eV, or 18% of r²SCAN+rVV10's value.", "zero_point_term_to_add_eV": {"r²SCAN+rVV10": -0.02}}, {"quantity": "saddle's energy from the gas", "definition": "The energy of the saddle less that of the reactants apart. It's negative where the saddle lies below the gas's level.", "eV": {"r²SCAN+rVV10": 0.21, "HSE06-D3(BJ)": 0.24, "rev-vdW-DF2": 0.33, "RPBE": 0.95, "ωB97M-V": 0.4}, "agreement": "The slab's 4 methods with dispersion agree on the sign, and span 0.19 eV, or 90% of r²SCAN+rVV10's value. RPBE, without dispersion, has the same sign as r²SCAN+rVV10.", "zero_point_term_to_add_eV": {"r²SCAN+rVV10": 0.02}}, {"quantity": "reverse barrier", "definition": "The energy of the saddle less that of the path's end.", "eV": {"r²SCAN+rVV10": 1.7, "HSE06-D3(BJ)": 1.89, "rev-vdW-DF2": 1.6, "RPBE": 1.69, "ωB97M-V": 1.85}, "agreement": "The slab's 4 methods with dispersion span 0.29 eV, or 17% of r²SCAN+rVV10's value.", "zero_point_term_to_add_eV": {"r²SCAN+rVV10": -0.02}}, {"quantity": "adsorption energy", "definition": "The energy of the path's start less that of the reactants apart. It's negative where the gas binds, before it reacts. Only places near the reacting sites were searched.", "eV": {"r²SCAN+rVV10": -0.62, "HSE06-D3(BJ)": -0.63, "rev-vdW-DF2": -0.51, "RPBE": 0.02, "ωB97M-V": -0.59}, "agreement": "The slab's 4 methods with dispersion agree on the sign, and span 0.12 eV, or 19% of r²SCAN+rVV10's value.", "zero_point_term_to_add_eV": {"r²SCAN+rVV10": 0.04}}, {"quantity": "reaction energy", "definition": "The energy of the path's end less that of the reactants apart. It's negative where the step releases energy. The product is the minimum in which this path ends, and may not be the lowest.", "eV": {"r²SCAN+rVV10": -1.49, "HSE06-D3(BJ)": -1.65, "rev-vdW-DF2": -1.27, "RPBE": -0.73, "ωB97M-V": -1.45}, "agreement": "The slab's 4 methods with dispersion agree on the sign, and span 0.38 eV, or 26% of r²SCAN+rVV10's value. RPBE, without dispersion, has the same sign as r²SCAN+rVV10.", "zero_point_term_to_add_eV": {"r²SCAN+rVV10": 0.04}}, {"quantity": "reaction energy to the lowest product found", "definition": "The energy of the same bond's splitting, to the lowest product of a separate search over sites and conformers, which a learned potential proposed and DFT relaxed. No path to that product was calculated. This case's series take this value. In it C109 is bonded to H111, H112, H110 and O101; Cl113 is bonded to Ti91. The lowest product also has Ti91–O101 parted, which its energy includes.", "eV": {"r²SCAN+rVV10": -1.98, "HSE06-D3(BJ)": -2.13, "rev-vdW-DF2": -1.74, "RPBE": -1.22, "ωB97M-V": -1.9}, "agreement": "The slab's 4 methods with dispersion agree on the sign, and span 0.39 eV, or 20% of r²SCAN+rVV10's value. RPBE, without dispersion, has the same sign as r²SCAN+rVV10."}], "rate_constants": {"about": "log₁₀ of rates in s⁻¹ over one saddle at one site, by harmonic transition-state theory. Each takes its method's energies, and r²SCAN+rVV10's quantum vibrations of the atoms that the zero-point terms cover, with those under 50 cm⁻¹ raised to that. The spread is that of the methods with dispersion. It isn't the whole error, since tunnelling, other paths, anharmonic motion and the other atoms' entropy are left out. None is given where a barrier is too low for the theory, or from a molecule that the method binds by under 3kT. They haven't been checked against measurements, and aren't rates of growth or etching.", "tables": [{"of": "From the gas over the saddle. It's for a free site and an ideal gas at 1 Torr, and holds while adsorbed molecules mostly desorb again. None is given where they would mostly fill the site.", "rates": [{"celsius": 25, "log10_per_second": {"r²SCAN+rVV10": -2.8, "HSE06-D3(BJ)": -3.3, "rev-vdW-DF2": -4.9, "RPBE": -15.3, "ωB97M-V": -5.9}, "spread_in_decades": 3.1}, {"celsius": 250, "log10_per_second": {"r²SCAN+rVV10": -0.9, "HSE06-D3(BJ)": -1.1, "rev-vdW-DF2": -2.0, "RPBE": -8.0, "ωB97M-V": -2.6}, "spread_in_decades": 1.7}, {"celsius": 600, "log10_per_second": {"r²SCAN+rVV10": 0.4, "HSE06-D3(BJ)": 0.3, "rev-vdW-DF2": -0.3, "RPBE": -3.9, "ωB97M-V": -0.6}, "spread_in_decades": 1.0}]}, {"of": "From the path's start over the saddle. The molecule can desorb instead, so this doesn't rank gases by how readily they react.", "rates": [{"celsius": 25, "log10_per_second": {"r²SCAN+rVV10": -1.8, "HSE06-D3(BJ)": -2.4, "rev-vdW-DF2": -1.9, "RPBE": null, "ωB97M-V": -4.3}, "spread_in_decades": 2.5}, {"celsius": 250, "log10_per_second": {"r²SCAN+rVV10": 4.2, "HSE06-D3(BJ)": 3.9, "rev-vdW-DF2": 4.1, "RPBE": null, "ωB97M-V": 2.8}, "spread_in_decades": 1.4}, {"celsius": 600, "log10_per_second": {"r²SCAN+rVV10": 7.4, "HSE06-D3(BJ)": 7.2, "rev-vdW-DF2": 7.4, "RPBE": null, "ωB97M-V": 6.6}, "spread_in_decades": 0.8}]}, {"of": "Backwards from the path's end over the saddle.", "rates": [{"celsius": 25, "log10_per_second": {"r²SCAN+rVV10": -16.8, "HSE06-D3(BJ)": -20.0, "rev-vdW-DF2": -15.0, "RPBE": -16.5, "ωB97M-V": -19.2}, "spread_in_decades": 5.0}, {"celsius": 250, "log10_per_second": {"r²SCAN+rVV10": -4.6, "HSE06-D3(BJ)": -6.4, "rev-vdW-DF2": -3.6, "RPBE": -4.4, "ωB97M-V": -5.9}, "spread_in_decades": 2.8}, {"celsius": 600, "log10_per_second": {"r²SCAN+rVV10": 2.0, "HSE06-D3(BJ)": 0.9, "rev-vdW-DF2": 2.6, "RPBE": 2.1, "ωB97M-V": 1.2}, "spread_in_decades": 1.7}]}]}, "states": {"about": "All of these are r²SCAN+rVV10's, unless a key names another method. An atom's number is its place in the cell, and a bonded neighbour is any atom within about 1.3 times the sum of the covalent radii, which at a saddle can be a mere contact. Energies count from the surface before the step, with any arriving gas far away. An imaginary wavenumber is from DFT's curvature along a direction that the optimiser's model gave, so its size is a lower limit. Stiff vibrations are the harmonic ones above 1300 cm⁻¹, of the atoms around the reacting bonds alone. A slab's gap and edges are those of the whole thin slab at its k-points, surface states and underside included, so they aren't the material's own. Those points omit Γ, so they can overstate even the slab's gap, and serve only to compare states. Where a molecule has no bound empty level, its LUMO is a state of its box. The dipole is the whole cell's, and is positive where its positive end is on top.", "in_order": [{"state": "the surface before the step", "is": "a minimum", "bonded_neighbours_Å": {"Ti91": "O100 1.74, O73 1.92, O88 1.94, O82 1.94, O101 2.19", "O101": "Ti92 1.74, Ti91 2.19"}, "bader_charges_e": {"Ti91": 2.29, "O101": -1.1}, "gap_eV": {"r²SCAN+rVV10": 2.63, "HSE06-D3(BJ)": 3.79}, "band_edges_from_the_vacuum_eV": {"r²SCAN+rVV10": {"highest_filled": -6.86, "lowest_empty": -4.22}, "HSE06-D3(BJ)": {"highest_filled": -7.54, "lowest_empty": -3.76}}, "dipole_e_Å": -0.01}, {"state": "the arriving gas", "is": "a molecule of CH₃Cl", "lengths_Å": {"Cl113–C109": 1.78}, "stiff_vibrations_per_cm": [1375, 1478, 1479, 3071, 3168, 3169], "bonded_neighbours_Å": {"C109": "H112 1.09, H111 1.09, H110 1.09, Cl113 1.78", "Cl113": "C109 1.78"}, "bader_charges_e": {"C109": 0.17, "Cl113": -0.3}, "homo_lumo_gap_eV": {"r²SCAN+rVV10": 7.02, "HSE06-D3(BJ)": 7.53}}, {"state": "the path's start", "is": "a minimum", "energy_eV": -0.62, "lengths_Å": {"Cl113–C109": 1.8, "Ti91–Cl113": 2.65, "O101–C109": 2.94}, "stiff_vibrations_per_cm": [1375, 1457, 1473, 3060, 3168, 3192], "bonded_neighbours_Å": {"Ti91": "O100 1.74, O82 1.93, O88 1.94, O73 1.97, O101 2.35, Cl113 2.65", "O101": "Ti92 1.72, Ti91 2.35", "C109": "H112 1.08, H111 1.09, H110 1.09, Cl113 1.80", "Cl113": "C109 1.80, Ti91 2.65"}, "bader_charges_e": {"Ti91": 2.29, "O101": -1.08, "C109": 0.13, "Cl113": -0.3, "sum over the atoms from the gas": 0.04}, "gap_eV": {"r²SCAN+rVV10": 2.64, "HSE06-D3(BJ)": 3.79}, "dipole_e_Å": 0.3}, {"state": "the saddle", "is": "a saddle", "energy_eV": 0.21, "lengths_Å": {"Cl113–C109": 2.22, "Ti91–Cl113": 2.49, "O101–C109": 2.96}, "imaginary_wavenumber_per_cm": 491, "stiff_vibrations_per_cm": [1375, 1421, 3126, 3298, 3373], "bonded_neighbours_Å": {"Ti91": "O100 1.73, O82 1.96, O73 2.03, O88 2.04, O101 2.31, Cl113 2.49", "O101": "Ti92 1.71, Ti91 2.31", "C109": "H110 1.07, H112 1.08, H111 1.08, Cl113 2.22", "Cl113": "C109 2.22, Ti91 2.49"}, "bader_charges_e": {"Ti91": 2.29, "O101": -1.08, "C109": 0.13, "Cl113": -0.5, "sum over the atoms from the gas": -0.03}, "gap_eV": {"r²SCAN+rVV10": 2.6, "HSE06-D3(BJ)": 3.71}, "dipole_e_Å": -0.21, "other_bonds_since_the_reactants": "Ti97–O107 parted"}, {"state": "the path's end", "is": "a minimum", "energy_eV": -1.49, "lengths_Å": {"Cl113–C109": 3.63, "Ti91–Cl113": 2.26, "O101–C109": 3.41}, "stiff_vibrations_per_cm": [1459, 1474, 1492, 2919, 3038, 3097], "bonded_neighbours_Å": {"Ti91": "O100 1.74, O82 1.97, O88 2.06, O73 2.16, O101 2.45, Cl113 2.26", "O101": "Ti92 1.68, Ti91 2.45", "C109": "H110 1.09, H112 1.09, H111 1.10, O107 1.40", "Cl113": "Ti91 2.26"}, "bader_charges_e": {"Ti91": 2.27, "O101": -1.03, "C109": 0.56, "Cl113": -0.6, "sum over the atoms from the gas": 0.03}, "gap_eV": {"r²SCAN+rVV10": 2.31, "HSE06-D3(BJ)": 3.36}, "dipole_e_Å": -0.32, "other_bonds_since_the_reactants": "O107–C109 formed, and Ti97–O107 parted"}]}, "structures": {"about": "Positions in Å of the reacting groups and the atoms that hold them, with the vacuum along +z. The minima and saddles are r²SCAN+rVV10's. The slab is periodic in its plane, so two bonded atoms may be printed a cell apart.", "the path's start": "O73 11.31 1.76 11.70; O82 13.18 2.01 13.27; O88 9.44 2.01 13.25; Ti91 11.31 1.73 13.67; Ti92 11.33 5.65 13.58; O100 11.34 0.03 14.07; O101 11.33 4.03 14.15; O107 7.57 3.93 14.17; C109 10.02 3.44 16.71; H110 9.31 3.73 15.94; H111 9.54 3.30 17.67; H112 10.85 4.13 16.76; Cl113 10.68 1.83 16.24", "the saddle": "O73 11.29 1.83 11.75; O82 13.18 1.97 13.30; O88 9.33 2.03 13.27; Ti91 11.29 1.75 13.78; Ti92 11.34 5.69 13.54; O100 11.30 0.04 14.05; O101 11.35 4.05 14.03; O107 7.58 4.92 15.02; C109 8.98 3.62 15.75; H110 9.42 3.78 14.79; H111 8.18 2.92 15.93; H112 9.23 4.28 16.57; Cl113 10.55 2.10 16.13", "the path's end": "O73 11.29 1.86 11.72; O82 13.18 1.93 13.29; O88 9.35 2.00 13.33; Ti91 11.31 1.68 13.88; Ti92 11.32 5.72 13.57; O100 11.26 -0.05 13.97; O101 11.28 4.12 14.09; O107 7.57 4.79 14.93; C109 8.33 3.99 15.80; H110 9.35 3.87 15.43; H111 7.87 2.99 15.89; H112 8.35 4.43 16.80; Cl113 11.32 1.96 16.12"}, "run_times": ["search for the step's paths with the learned potential PET-MAD and D3(BJ) (113 atoms): 3,373 s on 16 vCPUs (Intel Xeon).", "starts for a second search with the learned potential PET-MAD and D3(BJ) (113 atoms): 580 s on 8 vCPUs (AMD EPYC).", "searches for saddles and their ends with a learned potential, and not DFT (113 atoms): 26 s on one shared H100.", "r²SCAN+rVV10 relaxation, with the learned potential PET-MAD choosing the steps, 8 runs (108 to 113 atoms): 98 to 336 s each on 16 vCPUs (AMD EPYC, AMD EPYC 9755, Intel Xeon, Intel Xeon 6975P-C, Intel Xeon Platinum 8488C).", "r²SCAN+rVV10 single point, with a search for lower electronic states, 11 runs (108 to 113 atoms): 146 to 930 s each on 16 vCPUs (AMD EPYC, AMD EPYC 9755, Intel Xeon, Intel Xeon 6975P-C).", "r²SCAN+rVV10 relaxation of a molecule in the DFT code, with the learned potential PET-MAD choosing the steps (5 atoms): 13 s on 8 vCPUs (AMD EPYC).", "r²SCAN+rVV10 single point of a molecule in the DFT code, with a search for lower electronic states (5 atoms): 18 s on 8 vCPUs (AMD EPYC).", "r²SCAN+rVV10 search for saddles and their ends in the DFT code, with the learned potential PET-MAD choosing the steps (113 atoms): 2,540 s on 16 vCPUs (Intel Xeon).", "rev-vdW-DF2 single point, with a search for lower electronic states, 2 runs (108 to 113 atoms): 179 to 201 s each on 16 vCPUs (AMD EPYC 9755, Intel Xeon).", "RPBE single point, with a search for lower electronic states, 2 runs (108 to 113 atoms): 158 to 175 s each on 16 vCPUs (AMD EPYC 9755, Intel Xeon).", "HSE06-D3(BJ) single point, with a search for lower electronic states (113 atoms): 33 s on one H100.", "ωB97M-V single point, with a search for lower electronic states, 2 runs (108 to 113 atoms): 75 to 95 s each on one H100.", "rev-vdW-DF2 single point of a molecule in the DFT code, with a search for lower electronic states (5 atoms): 14 s on 8 vCPUs (AMD EPYC).", "RPBE single point of a molecule in the DFT code, with a search for lower electronic states (5 atoms): 7 s on 8 vCPUs (AMD EPYC).", "HSE06-D3(BJ) single point of a molecule in the DFT code, with a search for lower electronic states (5 atoms): 18 s on 8 vCPUs (AMD EPYC).", "ωB97M-V single point of a molecule in the DFT code, with a search for lower electronic states (5 atoms): 40 s on 8 vCPUs (AMD EPYC).", "HSE06-D3(BJ) single point, with a search for lower electronic states (108 atoms): 1,900 s on 16 vCPUs (Intel Xeon).", "rev-vdW-DF2 single points on 3 structures in the DFT code, with a search for lower electronic states (113 atoms): 615 s on 16 vCPUs (AMD EPYC).", "RPBE single points on 3 structures in the DFT code, with a search for lower electronic states (113 atoms): 762 s on 16 vCPUs (Intel Xeon).", "HSE06-D3(BJ) single points on 3 structures in the DFT code, with a search for lower electronic states (113 atoms): 3,242 s on 16 vCPUs (AMD EPYC).", "a run of the DFT code that needed more memory (113 atoms): 1,577 s on 16 vCPUs (AMD EPYC).", "ωB97M-V single points on 3 structures in the DFT code, with a search for lower electronic states (113 atoms): 274 s on one H100.", "r²SCAN+rVV10 force constants by finite differences in the DFT code, 4 runs (108 to 113 atoms): 1,530 to 3,843 s each on 16 vCPUs (AMD EPYC 9755).", "r²SCAN+rVV10 force constants by finite differences in the DFT code (5 atoms): 79 s on 8 vCPUs (AMD EPYC)."]}